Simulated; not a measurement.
{"formula": "Ba2InAlO5", "space_group": "P6_3/mmc", "property": "surface energy and band edges", "of": {"face": "(0 0 0 1)", "terminations": ["Al, with 3 O at 0.58 Å beneath it as cut", "BaO, with Al at 1.72 Å beneath it as cut"]}, "method": {"name": "r²SCAN on a slab, with HSE06 for the band edges that are marked so", "program": "dft", "known_error": "In our tests on ten faces, ionisation energies were on average 0.4 eV off in HSE06 and 0.8 in r²SCAN, and up to 1.1 and 1.7 too low (MgO), and seven faces' affinities 0.3 and 0.4 eV off on average, and up to 0.9 and 1.2; the surface energy is untested."}, "notes": ["The cut parts groups that share a corner in the crystal, and leaves the bridging O on only one of them. Such a face may bond again in a way that wasn't found, and lie much lower.", "The band edges are the crystal's own, and leave out the face's states in the gap, which either side may hold.", "The cut breaks 10.1 Ba–O (2.87 Å) and 3.4 Al–O (1.72 Å) bonds per nm², for the two new faces together.", "The slab's two sides differ, so its energy and stress are their means, and any pair of numbers is in the order of the terminations.", "The slab is bare and stoichiometric. A learned potential (PET-OMat) chose its cut and starting positions, from which r²SCAN relaxed it, with its middle held. A reconstruction may have been missed.", "The remaining notes are on the crystal's structure and ground state.", "A real form can lie above another if it is made at high pressure or temperature. DFT can also misrank two forms, as r²SCAN puts rutile above anatase, and hcp Co above bcc.", "The gap of an oxide of Zn, Cd, In or tetravalent Sn in r²SCAN is often half the real one."], "structure": {"cell": {"a": 5.86, "c": 19.765}, "sites": [["Ba", "2a", 0, 0, 0], ["Ba", "2c", "1/3", "2/3", 0.25], ["Ba", "4f", "1/3", "2/3", 0.6057], ["In", "4f", "1/3", "2/3", 0.0667], ["Al", "4e", 0, 0, 0.1631], ["O", "2b", 0, 0, 0.25], ["O", "6g", 0.5, 0, 0], ["O", "12k", 0.1633, 0.3266, 0.1338]], "relaxed_in": "r²SCAN", "starting_structure": "a measured one from the Crystallography Open Database", "slab": {"atoms": 72, "thickness_A": 39.5, "surface_cell": {"a": 5.86, "b": 5.86, "gamma": 120.0}}}, "values": {"mean_surface_energy_J_per_m2": 1.14, "ionisation_energy_eV": [4.71, 4.73], "electron_affinity_eV": [2.23, 2.26], "ionisation_energy_hse06_eV": [5.33, 5.4], "electron_affinity_hse06_eV": [1.9, 1.98], "filled_surface_states_above_valence_top_eV": 0.21, "mean_tensile_surface_stress_averaged_over_directions_N_per_m": 0.3, "outer_atoms_move_out_from_slab_middle_A": [{"Al": -0.29}, {"Ba": -0.29, "O": 0.11}]}, "ground_state": {"method": "r²SCAN", "program": "dft", "energy_above_hull_meV_per_atom": 18, "magnetic_order": "none"}, "notes_on_the_results": {"notes": ["Another cut of this face gives 1.17 J/m².", "The remaining notes are on the crystal's structure and ground state.", "The crystal lies 18 meV per atom above another structure of this formula, one built by analogy with a form of Ba₂InGaO₅, in space group Imma."]}, "run_times": {"this_property": ["The learned potential PET-OMat, first guess at the structure, which DFT may not use (36 atoms): 12 s on 4 vCPUs (AMD EPYC).", "The learned potential PET-OMat, screening and relaxations of candidate slabs, 5 runs: from 3.1 min (at most 128 atoms, 1 face) to 13 min (at most 200 atoms, 8 faces) on 16 vCPUs, summing to 32 min.", "r²SCAN relaxation in a fixed cell, 6 runs (cell with vacuum): from 15 s (36 atoms, 9 k-points, 6 steps) to 2.0 min (144 atoms, 3 k-points, 9 steps) on 16 vCPUs, summing to 6.0 min.", "r²SCAN single point, 17 runs: from 15 s (72 atoms, 16 k-points) to 19 min (180 atoms, 30 k-points, cell with vacuum) on 16 vCPUs, summing to 53 min.", "r²SCAN single point, 6 runs (36 atoms): from 31 s (32 k-points) to 65 s (40 k-points) on 4 vCPUs (Intel Xeon), summing to 4.5 min.", "r²SCAN single point, 2 runs (180 atoms, 30 k-points, cell with vacuum): 11 to 15 min each on 32 vCPUs (Intel Xeon).", "r²SCAN single point with band energies, 3 runs (cell with vacuum): from 64 s (72 atoms, 16 k-points, bands at 12 k-points) to 7.9 min (144 atoms, 8 k-points, bands at 13 k-points) on 16 vCPUs (Intel Xeon), summing to 16 min.", "r²SCAN single point with band energies (36 atoms, 32 k-points, bands at 1 k-point): 28 s on 4 vCPUs (Intel Xeon).", "HSE06 single point (36 atoms, 32 k-points): 24 s on 32 vCPUs (AMD EPYC).", "HSE06 single point, 3 runs (cell with vacuum): from 34 s (36 atoms, 9 k-points) to 4.5 min (108 atoms, 3 k-points) on 16 vCPUs (Intel Xeon), summing to 8.1 min.", "Together these used 45 vCPU-hours.", "These runs were for 7 cuts of its faces together."]}}